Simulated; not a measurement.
{"material": "amorphous Ga₆₆In₂₃Si₁₁ oxide", "family": "amorphous oxide semiconductors", "design": {"base": "Ga", "second": "Si", "second_percent": 11, "third": "In", "third_percent": 23, "fourth": null, "fourth_percent": 0}, "nominal_atomic_percent": {"Ga": 25.83, "In": 9.0, "O": 60.86, "Si": 4.31}, "method": "One cell of this glass, which learned potentials quenched from the melt and DFT then relaxed. One cell's values scatter about the glass's. Springs kept the hot anions from pairing. So fast a quench leaves more disorder than a real glass has, and the composition may really crystallise or unmix. VASP then calculated the cells in r²SCAN+rVV10 at one k-point, without spin. A cell counts as relaxed if no force is over 0.15 eV/Å. A learned potential proposes how the ions follow a strain or a field, and directions in which it slides are pinned. That can leave one cell's modulus a fifth too high. The moduli are Voigt's averages, an upper bound. Neighbours are counted within 1.32 times the cation's usual distance to its three nearest anions, and their means are over the cations. The mean bond length averages each kind of bond's median. The formation energy is from the elements' crystals and molecules, whose runs had their own cutoff and k-meshes, with no correction. The electrons' responses are plain r²SCAN's. The spectrum is of independent electrons on a finer mesh, with the empty bands raised by HSE06's shift. Tauc's line is fitted where α is 30,000 to 200,000 per cm, and no gap is given where it ends well below the cells' lowest transitions. The index is at 633 nm, from ε∞ in a finite field, with that spectrum's dispersion.", "check_against_measurements": {"summary": "Against measurements on dense films and bulk glasses of oxides and oxynitrides, this method's mean error, and its root-mean-square error in a change, were: density 1% low and 5% (45 cases); Young's modulus 18% low and 21% (29 cases); index 1% high and 3% (34 cases); dielectric constant κ 3% low and 37% (76 cases); Tauc gap 13% low and 23% (31 cases, and 1 with no value). Over amorphous materials of all sorts, they were 1% high and 2% for 50 bond lengths, and 1% high and 13% for 53 coordination numbers. No formation energy or thermal conductivity was compared.", "properties": {"density": {"bar": "met", "least_change_taken_as_resolved": "12%"}, "Young's modulus": {"bar": "missed, with an error in a change of 21% (23% among films), against a bar of 11% and 64% for predicting no change", "least_change_taken_as_resolved": "26%"}, "refractive index": {"bar": "missed, with an error in a change of 4.1% among films, against a bar of 3.5% and 19% for predicting no change", "least_change_taken_as_resolved": "7%"}, "dielectric constant κ": {"bar": "missed, with an error in a change of 37% (45% among films), against a bar of 15% and 90% for predicting no change", "least_change_taken_as_resolved": "57%"}, "mean bond length": {"bar": "missed, with an error in a change of 2.7% among films, against a bar of 2% and 22% for predicting no change", "least_change_taken_as_resolved": "4%"}, "mean coordination number": {"bar": "missed, with an error in a change of 13% (15% among films), against a bar of 10% and 69% for predicting no change", "least_change_taken_as_resolved": "17%"}}}, "atoms_in_the_cell": {"Ga": 26, "In": 8, "O": 61, "Si": 5}, "density_g_per_cm3": 5.274, "youngs_modulus_gpa": 110.885, "mean_coordination": 4.769, "mean_bond_length_angstrom": 1.934, "formation_energy_ev_per_atom": -2.098, "static_dielectric_constant": 10.747, "refractive_index": 1.885, "bulk_modulus_gpa": 100.232, "shear_modulus_gpa": 42.142, "electronic_dielectric_constant": 3.449, "hse06_gap_between_levels_at_gamma_ev": 3.541, "failures": [], "structure_from_the_learned_potential": {"cubic_cell_side_angstrom": 10.675, "positions_angstrom": {"Ga": [[8.31, 10.502, 1.128], [8.897, 7.671, 1.102], [7.224, 8.391, 9.396], [7.56, 6.35, 3.354], [3.362, 1.767, 8.418], [6.194, 9.098, 3.067], [0.863, 10.134, 5.99], [6.197, 5.487, 8.518], [3.897, 9.864, 5.342], [10.343, 1.277, 9.461], [0.306, 2.741, 6.139], [0.705, 6.775, 3.09], [6.573, 9.388, 6.448], [2.216, 7.213, 5.695], [8.98, 8.855, 4.243], [10.264, 4.593, 1.534], [8.353, 3.275, 7.479], [0.355, 9.68, 1.964], [9.592, 8.922, 7.584], [9.857, 6.074, 5.825], [3.448, 8.571, 2.233], [5.406, 4.135, 3.353], [5.687, 1.743, 6.384], [2.854, 5.085, 2.142], [7.578, 0.588, 8.867], [5.74, 6.55, 0.774]], "In": [[2.442, 1.192, 0.943], [4.058, 7.532, 8.238], [4.649, 3.732, 10.532], [8.154, 3.163, 4.342], [2.804, 2.19, 4.349], [3.189, 4.505, 7.104], [7.773, 3.174, 0.148], [9.617, 5.798, 9.058]], "O": [[9.298, 10.627, 8.46], [8.667, 7.416, 9.943], [8.848, 1.302, 0.042], [7.702, 8.545, 7.623], [9.996, 7.032, 7.388], [3.716, 6.583, 4.924], [4.324, 0.983, 5.308], [9.797, 9.286, 0.663], [6.415, 4.84, 10.33], [2.434, 7.014, 2.349], [0.827, 5.239, 9.623], [5.445, 4.672, 5.141], [2.912, 0.134, 7.847], [0.696, 2.585, 10.594], [2.673, 4.154, 0.424], [7.363, 2.426, 8.865], [10.087, 2.526, 7.837], [2.152, 9.855, 1.693], [4.371, 5.081, 8.781], [8.784, 6.961, 4.586], [6.11, 7.1, 4.21], [7.13, 10.009, 10.219], [6.406, 0.322, 7.389], [9.932, 6.423, 1.963], [4.795, 8.907, 6.616], [0.827, 9.35, 7.745], [4.755, 5.256, 1.708], [0.772, 6.433, 4.924], [9.243, 4.529, 0.047], [4.502, 2.741, 7.361], [9.933, 2.029, 4.595], [9.53, 4.248, 5.888], [3.584, 3.779, 3.28], [5.606, 6.491, 6.931], [3.861, 1.779, 10.174], [5.781, 7.244, 9.562], [7.314, 2.57, 6.11], [2.867, 8.702, 9.449], [9.812, 9.523, 5.785], [1.228, 0.196, 9.883], [6.623, 0.176, 2.143], [2.22, 9.057, 5.355], [6.026, 2.516, 1.053], [4.412, 9.358, 3.647], [7.197, 9.546, 4.743], [1.363, 1.15, 5.715], [8.07, 8.853, 2.506], [6.123, 2.339, 3.608], [2.483, 6.503, 7.341], [7.291, 4.572, 3.158], [5.139, 8.201, 1.541], [2.158, 3.238, 8.545], [9.833, 0.418, 2.494], [9.498, 3.061, 2.363], [1.328, 1.83, 2.769], [4.062, 1.229, 2.341], [7.382, 6.642, 1.546], [1.057, 4.843, 2.588], [7.926, 5.019, 7.99], [1.891, 3.646, 5.708], [0.066, 8.585, 3.384]], "Si": [[1.524, 3.845, 9.936], [1.982, 9.869, 8.805], [10.397, 1.852, 3.028], [5.239, 6.268, 5.333], [5.653, 1.487, 2.279]]}}, "structure_relaxed_by_dft": {"cubic_cell_side_angstrom": 10.66, "positions_angstrom": {"Ga": [[8.277, 10.475, 1.143], [8.893, 7.664, 1.075], [7.217, 8.38, 9.371], [7.577, 6.331, 3.307], [3.374, 1.752, 8.393], [6.173, 9.055, 3.066], [0.862, 10.108, 5.973], [6.196, 5.48, 8.505], [3.882, 9.853, 5.336], [10.316, 1.277, 9.462], [0.298, 2.733, 6.131], [0.696, 6.77, 3.087], [6.559, 9.396, 6.437], [2.23, 7.181, 5.674], [8.96, 8.858, 4.235], [10.244, 4.581, 1.536], [8.341, 3.269, 7.494], [0.354, 9.676, 1.949], [9.576, 8.914, 7.585], [9.832, 6.069, 5.815], [3.435, 8.569, 2.206], [5.424, 4.135, 3.313], [5.686, 1.751, 6.363], [2.856, 5.078, 2.161], [7.548, 0.606, 8.889], [5.722, 6.539, 0.744]], "In": [[2.438, 1.213, 0.942], [4.053, 7.547, 8.224], [4.65, 3.716, 10.506], [8.128, 3.179, 4.35], [2.802, 2.192, 4.352], [3.165, 4.513, 7.11], [7.764, 3.185, 0.2], [9.632, 5.788, 9.034]], "O": [[9.267, 10.619, 8.46], [8.682, 7.415, 9.894], [8.815, 1.303, 0.059], [7.686, 8.528, 7.594], [9.995, 7.026, 7.375], [3.725, 6.469, 4.935], [4.324, 0.983, 5.294], [9.789, 9.281, 0.637], [6.413, 4.84, 10.325], [2.428, 7.004, 2.338], [0.855, 5.244, 9.622], [5.595, 4.671, 5.098], [2.913, 0.114, 7.823], [0.676, 2.587, 10.599], [2.673, 4.113, 0.448], [7.321, 2.452, 8.888], [10.079, 2.52, 7.848], [2.152, 9.859, 1.672], [4.362, 5.064, 8.78], [8.755, 6.96, 4.584], [6.104, 7.102, 4.16], [7.102, 9.986, 10.224], [6.371, 0.33, 7.407], [9.876, 6.403, 1.994], [4.785, 8.877, 6.605], [0.82, 9.341, 7.743], [4.75, 5.243, 1.702], [0.769, 6.412, 4.916], [9.241, 4.531, 0.029], [4.491, 2.76, 7.328], [9.908, 2.025, 4.591], [9.512, 4.237, 5.879], [3.589, 3.801, 3.332], [5.606, 6.471, 6.915], [3.874, 1.759, 10.157], [5.768, 7.236, 9.528], [7.331, 2.543, 6.115], [2.857, 8.688, 9.461], [9.783, 9.524, 5.78], [1.229, 0.213, 9.871], [6.582, 0.16, 2.142], [2.215, 9.025, 5.334], [6.007, 2.523, 1.081], [4.387, 9.329, 3.641], [7.174, 9.559, 4.727], [1.371, 1.145, 5.7], [8.06, 8.842, 2.494], [6.123, 2.325, 3.628], [2.475, 6.511, 7.35], [7.325, 4.546, 3.062], [5.123, 8.192, 1.513], [2.156, 3.217, 8.548], [9.804, 0.409, 2.497], [9.475, 3.047, 2.347], [1.322, 1.827, 2.768], [4.033, 1.254, 2.361], [7.363, 6.662, 1.505], [1.052, 4.835, 2.59], [7.929, 5.027, 7.972], [1.879, 3.652, 5.714], [0.066, 8.582, 3.379]], "Si": [[1.523, 3.833, 9.936], [1.976, 9.854, 8.804], [10.374, 1.844, 3.025], [5.277, 6.247, 5.311], [5.632, 1.479, 2.299]]}}, "run_times": ["melt and quench on the learned potential PET-MAD-S 1.6 (with VASP's single points, to correct its pressure), 6 runs (97 to 100 atoms): 1,640 to 4,463 s each on 16 vCPUs (AMD EPYC, Intel Xeon).", "r²SCAN+rVV10 relaxation in VASP, 6 runs (97 to 100 atoms): 709 to 7,158 s each on 16 vCPUs (AMD EPYC, Intel Xeon).", "r²SCAN response to a field in VASP, 4 runs (97 to 100 atoms): 1,266 to 3,177 s each on 16 vCPUs (AMD EPYC, Intel Xeon).", "r²SCAN+rVV10 force constants in VASP, 4 runs (97 to 100 atoms): 1,753 to 2,754 s each on 16 vCPUs (AMD EPYC).", "r²SCAN+rVV10 elastic constants in VASP, 6 runs (97 to 100 atoms): 2,399 to 3,084 s each on 16 vCPUs (AMD EPYC, Intel Xeon).", "HSE06 levels in VASP, 4 runs (97 to 100 atoms): 277 to 437 s each on 16 vCPUs (AMD EPYC).", "r²SCAN optical spectrum in VASP, 4 runs (97 to 100 atoms): 1,349 to 6,411 s each on 16 vCPUs (AMD EPYC, Intel Xeon)."]}